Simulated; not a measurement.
{"formula": "CuScO2", "space_group": "P6_3/mmc", "property": "point defect", "of": {"defect": "Co on Sc's site"}, "method": {"name": "DD-RSH-CAM supercell at one k-point, with the atoms held where r²SCAN left them after a search in PBEsol, and corrected for its size", "program": "VASP 6.6.1, with our DFT code for the band gap and the permittivities, and pydefect 0.10.1 for the correction", "known_error": "Only four levels of V to Ni in semiconductors were checked, which were 0.5 eV from measured ones on average and up to 1.2."}, "notes": ["Charges from +2 to −2 were calculated, in a supercell of 72 atoms whose images lie 9.6 Å apart. There, at one mean-value k-point, away from Γ, VASP relaxed 23 defect structures with PBEsol, and then, with r²SCAN, the best at each charge that the defect held. A relaxation stops, often at its first step in the second functional, once it is predicted to gain under 4 meV more in the first or 8 meV in the second, and that gain is counted. One that runs out of steps may have up to 50 meV left. The size correction (after Kumagai and Oba) uses a static permittivity of 8.0 to 14.7 by axis.", "Where Co has a partly filled d or f shell, its levels are less sure, since its structures and spins are r²SCAN's, and a hybrid too can misplace such a shell.", "An electron that might trap itself beside it wasn't sought. Only the nearest neighbours are listed, so longer bonds may be left out.", "The remaining notes are on the crystal's structure and ground state.", "r²SCAN binds monovalent Cu in oxides too weakly against divalent Cu and the metal, by about 0.1 eV for each Cu atom in our test against measurement. So it makes Cu₂O unstable against CuO and Cu, though the real one is stable.", "r²SCAN puts Cu's and Ag's filled d levels too high, so such a compound's gap is typically 0.8 to 1.5 eV too narrow, and can close."], "caution": "Some of these results are doubtful; see the notes after them.", "structure": {"cell": {"a": 3.216, "c": 11.351}, "sites": [["Cu", "2c", "1/3", "2/3", 0.25], ["Sc", "2a", 0, 0, 0], ["O", "4f", "1/3", "2/3", 0.0895]], "relaxed_in": "r²SCAN", "starting_structure": "a measured one from the Crystallography Open Database"}, "values": {"host_band_gap_eV": 4.68, "stable_charges": [0, -1], "further_charges_may_be_stable": true, "transition_levels": [{"charges": "0/-1", "above_valence_band_eV": null, "below_conduction_band_eV": null}]}, "ground_state": {"method": "r²SCAN", "program": "our DFT code", "energy_above_hull_meV_per_atom": 12, "magnetic_order": "none"}, "notes_on_the_results": {"notes": ["VASP then ran DD-RSH-CAM on three of the defect's structures and on the perfect cell, with the atoms held. Those are the states that were stable in r²SCAN or might become so, and the hybrid hasn't tested any other charge. The valence-band top is the perfect cell's highest level, moved by r²SCAN's step from its k-point to the true top, and the gap of 4.7 eV is DD-RSH-CAM's by our DFT code. DD-RSH-CAM's share of exact exchange falls from 100% at short range to 18% at long range, which is the inverse of the crystal's electronic permittivity, and is half way between at 0.3 Å. In our tests DD-RSH-CAM gives Cu₂O its measured gap, but makes those of CuCl, CuBr and CuI 0.5 to 0.8 eV too wide.", "As the Fermi level rises through the gap, the defect's charge goes from 0 to −1. (0/−1) isn't settled: at a charge of 0, a further hole may well be held like the one before it, but this method can't show by how much. It isn't known whether the defect can turn positive.", "Counting from the valence-band top, the study from r²SCAN's energies, in HSE06's gap of 3.7 eV, has (0/−1) at 1.23 eV; (−1/−2) at 3.43 eV. That puts (0/−1) 2.43 eV and (−1/−2) 0.23 eV below HSE06's conduction-band bottom.", "At a charge of −1, with three unpaired electrons and 95% of the atoms' spin on one Co, it has 6 O at 2.14 Å, where Sc had 6 O at 2.12 Å.", "These further numbers aren't settled. By DD-RSH-CAM's own states, at 0, −1 and −2, (0/−1) lies 0.50 eV inside the valence band."]}, "run_times": {"this_property": ["Our DFT code, r²SCAN DFPT permittivity and Born charges with their ground state (8 atoms, 243 k-points, further k-points of its own for the field's response): 7 s on 16 vCPUs (AMD EPYC).", "Our DFT code, RPA@r²SCAN dielectric matrix at one q-point with its ground state (8 atoms, 9 k-points, 913 empty bands, 150 eV screening cutoff): 10 s on 16 vCPUs (AMD EPYC).", "Our DFT code, DD-RSH-CAM single point (8 atoms, 98 k-points): 22 s on 16 vCPUs (AMD EPYC).", "Our DFT code, DD-RSH-CAM's screened stand-in single point with band energies (8 atoms, 98 k-points, bands at 4 k-points): 32 s on 16 vCPUs (AMD EPYC).", "Our DFT code, r²SCAN single point (8 atoms, 98 k-points): 5 s on 4 vCPUs (AMD EPYC).", "Our DFT code, HSE06 single point with band energies (8 atoms, 98 k-points, bands at 4 k-points): 30 s on 16 vCPUs (AMD EPYC).", "Our DFT code, r²SCAN single point with band energies (8 atoms, 243 k-points, bands at 4 k-points): 5 s on 4 vCPUs (AMD EPYC).", "Our DFT code, r²SCAN DFPT Γ-point phonons, permittivity and Born charges with their ground state (8 atoms, 243 k-points, further k-points of its own for the field's response): 18 s on 16 vCPUs (AMD EPYC).", "pydefect, finite-size charge corrections, 32 runs: 2 to 6 s each on 4 vCPUs, summing to 87 s.", "Its runs, timed or not, include those on the perfect crystal, and the semilocal search for the defect's structures."]}}